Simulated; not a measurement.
{"formula": "CaCuGe", "space_group": "Pnma", "property": "plasma frequency and Fermi velocity", "method": {"name": "r²SCAN", "program": "The DFT code and BoltzTraP2 26.3.1", "known_error": "In our tests on 28 metals, its plasma frequencies missed the measured ones by 13% in the median and were mostly too high, most of all in the magnets Fe and FeSn, at 1.7 and 2.6 times the measured."}, "notes": ["BoltzTraP2 interpolated the bands from 1045 irreducible k-points. The sums over the Fermi surface are at 300 K, without spin–orbit coupling. The plasma frequency is Drude's, unscreened. All electrons are taken to have one mean free path λ, which isn't calculated. Correlations that make electrons heavier are left out."], "values": {"plasma_frequency_eV": 2.64, "rms_fermi_velocity_1e5_m_per_s": 4.26, "resistivity_times_mean_free_path_1e-16_ohm_m2": 34.1, "lowest_plasma_frequency_eV": 1.54, "highest_plasma_frequency_eV": 3.55, "resistivity_times_mean_free_path_along_best_axis_1e-16_ohm_m2": 19.9, "resistivity_times_mean_free_path_along_worst_axis_1e-16_ohm_m2": 82.0}, "structure": {"cell": {"a": 21.262, "b": 4.333, "c": 7.425}, "sites": [["Ca", "4c", 0.0017, 0.25, 0.2146], ["Ca", "4c", 0.1662, 0.25, 0.2933], ["Ca", "4c", 0.3331, 0.25, 0.2066], ["Cu", "4c", 0.0973, 0.25, 0.9154], ["Cu", "4c", 0.2354, 0.25, 0.9135], ["Cu", "4c", 0.4368, 0.25, 0.9199], ["Ge", "4c", 0.0689, 0.25, 0.5919], ["Ge", "4c", 0.2698, 0.25, 0.5826], ["Ge", "4c", 0.3981, 0.25, 0.5852]], "relaxed_in": "r²SCAN", "starting_structure": "a measured one from the Crystallography Open Database"}, "ground_state": {"method": "r²SCAN", "program": "dft", "energy_above_hull_meV_per_atom": 0, "magnetic_order": "none"}, "notes_on_the_results": {"notes": ["The plasma frequency is 3.55 eV along b, 2.41 along c and 1.54 along a, with a root mean square of 2.64. On their own k-mesh, these sums have 0.28 states per eV and atom at the Fermi level.", "The resistivity times λ is 19.9 × 10⁻¹⁶ Ω m² along b, 39.4 along c and 82.0 along a, with a harmonic mean of 34.1.", "The remaining notes are on the crystal's structure and ground state.", "The crystal's relaxation began in space group Pna2_1 with 36 atoms in the primitive cell, and ended within 0.03 Å of the higher symmetry of space group Pnma."]}, "run_times": {"this_property": ["r²SCAN single point with band energies, 11 runs (36 atoms, 80 k-points): from 55 s (bands at 33 k-points) to 4.7 min (bands at 320 k-points) on 16 vCPUs (AMD EPYC), summing to 37 min.", "BoltzTraP2, band interpolation and Boltzmann transport, 5 runs (36 atoms, 14 bands): from 2 s (80 irreducible k-points) to 10 s (1,045 irreducible k-points) on 4 vCPUs (AMD EPYC), summing to 22 s.", "Together these used 9.9 vCPU-hours."]}}